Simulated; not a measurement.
{"formula": "KAgHfTe3", "space_group": "P2_1/m", "property": "Bader charges", "method": {"name": "r²SCAN+rVV10, with Bader's analysis of the density", "program": "our DFT code", "known_error": "In our tests on over 100 crystals, our DFT code's and VASP's mean charges of an element differed by 0.01 e in the median, and by about 0.3 e at most, in perchlorates, where our DFT code's match a calculation with all the electrons."}, "notes": ["Sites are numbered by element in the order of the structure's list, and are given only where an element's atoms differ by 0.05 e or more.", "A Bader charge is not an oxidation state: in a salt it's usually smaller, and in an alloy it also counts how the atoms share the space.", "Our own script averages the atoms' charges, and gives any maximum of the density on a bond between two like atoms of a non-metal or metalloid to those atoms.", "The values leave out spin–orbit coupling.", "The remaining notes are on the crystal's structure and ground state.", "The ground state's two gaps alone don't show whether spin–orbit coupling has inverted the bands.", "r²SCAN+rVV10 puts Cu's and Ag's filled d levels too high, so such a compound's gap is typically 0.6 to 1.1 eV too narrow, and can close.", "With spin–orbit coupling a gap in r²SCAN+rVV10 is usually too narrow, unless the bands are inverted, so it needn't be nearer the real one than the gap without."], "structure": {"cell": {"a": 8.589, "b": 4.187, "c": 10.738, "beta": 109.72}, "sites": [["K", "2e", 0.258, 0.25, 0.2956], ["Ag", "2e", 0.0721, 0.25, 0.5989], ["Hf", "2e", 0.6948, 0.25, 0.1673], ["Te", "2e", 0.085, 0.25, 0.8602], ["Te", "2e", 0.5578, 0.25, 0.874], ["Te", "2e", 0.7239, 0.25, 0.4373]], "relaxed_in": "r²SCAN+rVV10", "starting_structure": "a calculated one, made by putting other elements into a structure from the Materials Project or the Crystallography Open Database and relaxing it with the learned potential PET-OMat"}, "values": {"mean_charges_e": {"K": 0.8, "Ag": 0.03, "Hf": 1.86, "Te": -0.9}, "charges_of_unlike_sites_e": {"Te1": -0.89, "Te2": -1.04, "Te3": -0.75}, "mean_basin_volumes_Å3": {"K": 21.7, "Ag": 21.1, "Hf": 15.0, "Te": 41.3}}, "ground_state": {"method": "r²SCAN+rVV10", "program": "our DFT code", "energy_above_hull_meV_per_atom": 0, "magnetic_order": "none"}, "run_times": {"this_property": ["Our DFT code, r²SCAN+rVV10 single point with Bader charges (12 atoms, 120 k-points): 18 s on 16 vCPUs (Intel Xeon)."]}}